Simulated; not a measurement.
{"formula": "Ba4AsPO", "space_group": "Cmcm", "property": "relaxed structure and formation energy", "method": {"name": "r²SCAN+rVV10", "program": "dft", "known_error": "On compounds with a large volume per atom in our tests, it missed measured formation enthalpies by 0.06 eV per atom and volumes by 1.7% on average. Its competing phases and elements may have used any of our builds. Put on one zero, their energies agreed within 0.13 meV per atom in nine of ten, but about one magnetic run in fifty ended in another state."}, "notes": ["A learned potential took the relaxation's first steps, and DFT finished it. No distortion of lower symmetry was looked for, except any that an order of spins or orbitals brings, so the crystal may be unstable against one.", "The hull is built from a list of measured and predicted phases of these elements, in the same method. Most of those were relaxed by a learned potential and then loosely by DFT, which in a few left the potential's cell as it was.", "A label such as Ba1 counts that element's sites, in the structure's order.", "The formation energy is relative to bcc Ba, grey As, black P (measured enthalpies usually start from red P or else from white P, which lies higher) and O₂ molecules.", "Our list of phases has no other structure of this formula, so none was compared."], "caution": "Some of these results are doubtful; see the notes after them.", "values": {"formation_energy_eV_per_atom": -1.756, "energy_above_hull_meV_per_atom": 8, "cohesive_energy_eV_per_atom": 4.38, "band_gap_eV": 0.93, "gap_is_direct": true, "least_direct_gap_eV": 0.93, "density_g_per_cm3": 4.99, "volume_Å3_per_atom": 31.91, "magnetic_order": "none", "dimensions_of_bonding": 3, "is_polar": false, "nearest_neighbours_Å": {"Ba–O": 2.56, "Ba–P": 3.18, "Ba–As": 3.25}, "neighbours": {"Ba1": "1 O at 3.15 Å, 3 P (1 at 3.18 and 2 at 3.70 Å) and 2 As at 3.69 Å [BaOP₃As₂ octahedron, uneven bonds, angles 78 to 102°]", "Ba2": "1 O at 2.87 Å, 3 As (1 at 3.25 and 2 at 3.67 Å) and 2 P at 3.68 Å [BaOAs₃P₂ octahedron, uneven bonds, angles 80 to 100°]", "Ba3": "2 O at 2.56 Å (180° apart), 2 P at 3.44 Å and 2 As at 3.46 Å [BaO₂P₂As₂ octahedron, angles 84 to 96°]", "As": "9 Ba at 3.25 to 3.69 Å", "P": "9 Ba at 3.18 to 3.70 Å", "O": "6 Ba (4 at 2.56, 1 at 2.87 and 1 at 3.15 Å)"}, "shortest_distances_of_other_pairs_Å": {"Ba–Ba": 3.62}, "lowest_mixture_of_other_formulas": [{"formula": "Ba4P2O", "space_group": "Cmce", "share_of_atoms": 0.5, "formation_energy_eV_per_atom": -1.722, "structure_is_from": "the Materials Project"}, {"formula": "Ba4As2O", "space_group": "I4mm", "share_of_atoms": 0.5, "formation_energy_eV_per_atom": -1.807, "structure_is_by_analogy": true}], "energy_above_that_mixture_meV_per_atom": 8}, "structure": {"cell": {"a": 7.232, "b": 17.072, "c": 7.236}, "sites": [["Ba", "4c", 0, 0.0708, 0.25], ["Ba", "4c", 0, 0.4232, 0.25], ["Ba", "8d", 0.25, 0.25, 0], ["As", "4c", 0, 0.6135, 0.25], ["P", "4c", 0, 0.8847, 0.25], ["O", "4c", 0, 0.2551, 0.25]], "relaxed_in": "r²SCAN+rVV10", "before_relaxation": {"source": "a calculated one from the Alexandria database", "space_group": "Cmcm", "cell": {"a": 7.35, "b": 17.312, "c": 7.36}, "sites": [["Ba", "4c", 0, 0.0675, 0.25], ["Ba", "4c", 0, 0.4233, 0.25], ["Ba", "8d", 0.25, 0.25, 0], ["As", "4c", 0, 0.614, 0.25], ["P", "4c", 0, 0.8843, 0.25], ["O", "4c", 0, 0.2602, 0.25]]}}, "notes_on_the_results": {"notes": ["Through its 2 As, 3 P and 1 O, Ba1 shares faces with 4 Ba, edges with 8 Ba, and corners with 17 Ba (Ba–O/P/As–Ba 130 to 180°). Through its 3 As, 2 P and 1 O, Ba2 shares faces with 4 Ba, edges with 8 Ba, and corners with 17 Ba (Ba–O/As/P–Ba 129 to 180°). Through its 2 As, 2 P and 2 O, Ba3 shares faces with 8 Ba, edges with 2 Ba, and corners with 14 Ba (Ba–O/P/As–Ba 129 to 176°).", "No moments survive from a start with parallel spins.", "The band gap is direct, at the zone-boundary point k = (0, 1, 0). Here k is in the reciprocal axes of the conventional cell.", "At its size, the gap in r²SCAN+rVV10 is typically 20 to 40% too narrow, by our tests, and can be under half the real one."]}, "run_times": {"relaxation_and_ground_state": ["The learned potential PET-MAD, first guess at the structure, which DFT may not use (14 atoms): 17 s on 4 vCPUs (AMD EPYC).", "r²SCAN+rVV10 single point, 2 runs (14 atoms): 19 s (24 k-points, spin-polarised) and 24 s (90 k-points) on 4 vCPUs (AMD EPYC).", "r²SCAN+rVV10 relaxation (14 atoms, 48 k-points, 6 steps): 15 s on 16 vCPUs (AMD EPYC).", "r²SCAN+rVV10 single point with band energies (14 atoms, 24 k-points, bands at 48 k-points): 13 s on 16 vCPUs (AMD EPYC).", "r²SCAN+rVV10 single point with band energies (14 atoms, 24 k-points, bands at 4 k-points): 13 s on 4 vCPUs (AMD EPYC).", "Together these used 12 vCPU-minutes."]}}